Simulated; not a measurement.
{"formula": "Sc2MgPd4Ga", "space_group": "P4/mmm", "property": "plasma frequency and Fermi velocity", "method": {"name": "r²SCAN", "program": "The DFT code and BoltzTraP2 26.3.1", "known_error": "In our tests on 28 metals, its plasma frequencies missed the measured ones by 13% in the median and were mostly too high, most of all in the magnets Fe and FeSn, at 1.7 and 2.6 times the measured."}, "notes": ["BoltzTraP2 interpolated the bands from 366 irreducible k-points. The sums over the Fermi surface are at 300 K, without spin–orbit coupling. The plasma frequency is Drude's, unscreened. All electrons are taken to have one mean free path λ, which isn't calculated. Correlations that make electrons heavier are left out."], "structure": {"cell": {"a": 4.526, "c": 6.391}, "sites": [["Sc", "1a", 0, 0, 0], ["Sc", "1d", 0.5, 0.5, 0.5], ["Mg", "1b", 0, 0, 0.5], ["Pd", "4i", 0, 0.5, 0.2442], ["Ga", "1c", 0.5, 0.5, 0]], "relaxed_in": "r²SCAN", "starting_structure": "a calculated one from the Open Quantum Materials Database"}, "values": {"plasma_frequency_eV": 5.7, "rms_fermi_velocity_1e5_m_per_s": 6.31, "resistivity_times_mean_free_path_1e-16_ohm_m2": 9.9, "lowest_plasma_frequency_eV": 5.61, "highest_plasma_frequency_eV": 5.74, "resistivity_times_mean_free_path_along_best_axis_1e-16_ohm_m2": 9.86, "resistivity_times_mean_free_path_along_worst_axis_1e-16_ohm_m2": 9.93}, "ground_state": {"method": "r²SCAN", "program": "dft", "energy_above_hull_meV_per_atom": 15, "magnetic_order": "none"}, "notes_on_the_results": {"notes": ["The plasma frequency is 5.74 eV in the ab plane and 5.61 along c, with a root mean square of 5.70. On their own k-mesh, these sums have 0.51 states per eV and atom at the Fermi level.", "The resistivity times λ is 9.93 × 10⁻¹⁶ Ω m² in the ab plane and 9.86 along c, with a harmonic mean of 9.90."]}, "run_times": {"this_property": ["r²SCAN single point with band energies, 2 runs (8 atoms, 360 k-points): 17 s (bands at 63 k-points) and 19 s (bands at 165 k-points) on 4 vCPUs (AMD EPYC).", "r²SCAN single point with band energies, 3 runs (8 atoms, 360 k-points): from 7 s to 14 s (both of those: bands at 320 k-points) on 16 vCPUs (AMD EPYC), summing to 29 s.", "BoltzTraP2, band interpolation and Boltzmann transport, 3 runs (8 atoms, 8 bands): from 7 s (63 irreducible k-points) to 7 s (366 irreducible k-points) on 4 vCPUs (AMD EPYC), summing to 21 s.", "Together these used 12 vCPU-minutes."]}}